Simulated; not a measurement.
{"formula": "Cu4Au3Al2", "space_group": "P-1", "property": "orbital make-up of the electronic states", "method": {"name": "r²SCAN, with Löwdin's projections of the states", "program": "our DFT code", "known_error": "In our tests on 61 crystals, our DFT code and VASP agreed within 0.05 eV on a centre and 1 point on a share nine times in ten, but another choice of orbitals often changes a share by 10 to 60% of itself, and typically moves a centre by 0.1 eV, or by 0.3 for an early metal's d and 0.7 for a metal's p."}, "notes": ["Our DFT code projects the states on free atoms' orbitals, made orthogonal by Löwdin's method, and our own script averages over energy, so counts and shares are approximate.", "A shell's centre is the mean energy of the middle 80% of its filled states, over all its element's atoms, and its marks are the means around their 10% and 90% points. Its count includes its share of the bonds, so a formally empty shell has one too.", "Energies are from the Fermi level, and states are counted down to −12 eV, or −17 for Al 3p. A shell may have gaps between its marks, so its centre is a mean and needn't be a level. Weight in a distant band can pull a mark far out, and the centre too.", "Densities of states are of both spins, and are converged to about 5%, except beside narrow peaks and in dips. Those at the Fermi level are averaged over about 0.1 eV, so beside a steep edge they take in its tail.", "These states are calculated without spin–orbit coupling, which would split Au 5d."], "caution": "Some of these results are doubtful; see the notes after them.", "values": {"filled_shells": {"Cu 3d": {"electrons_per_atom": 9.8, "centre_eV": -3.02, "lower_mark_eV": -4.6, "upper_mark_eV": -2.1}, "Au 5d": {"electrons_per_atom": 9.7, "centre_eV": -5.5, "lower_mark_eV": -7.0, "upper_mark_eV": -3.0}, "Al 3p": {"electrons_per_atom": 2.7, "centre_eV": -4.4, "lower_mark_eV": -8.1, "upper_mark_eV": -0.7}}, "states_at_the_fermi_level_per_eV_per_atom": 0.29, "mean_states_per_eV_per_atom_in_ranges_from_the_fermi_level": {"−1.5 to 0 eV": 0.32, "−0.3 to 0 eV": 0.29, "0 to 0.3 eV": 0.26, "0 to 1.5 eV": 0.22}, "shares_at_the_fermi_level_percent": {"Al 3p": 31, "Cu 3d": 16, "Au 5d": 9, "the rest": 44}, "states_at_the_fermi_level_per_eV_per_atom_of_its_element": {"Cu 3d": 0.1, "Au 5d": 0.08, "Al 3p": 0.4}}, "structure": {"cell": {"a": 4.527, "b": 4.767, "c": 7.021, "alpha": 72.42, "beta": 77.53, "gamma": 62}, "sites": [["Cu", "2i", 0.1116, 0.7747, 0.6624], ["Cu", "2i", 0.3218, 0.3596, 0.9961], ["Au", "1a", 0, 0, 0], ["Au", "2i", 0.449, 0.1268, 0.6703], ["Al", "2i", 0.2309, 0.54, 0.3242]], "relaxed_in": "r²SCAN", "starting_structure": "a calculated one from the Alexandria database"}, "ground_state": {"method": "r²SCAN", "program": "our DFT code", "energy_above_hull_meV_per_atom": 25, "magnetic_order": "none"}, "notes_on_the_results": {"notes": ["Within 1.5 eV of the Fermi level the density of states, per eV and atom and averaged over about 0.1 eV, is highest (0.42) at the lower end of that range. Within 1.5 eV of the Fermi level it is lowest (0.20) at +1.35 eV.", "The rest of the states lies in shells that aren't named, such as most elements' outer s, or in no orbital, as between the atoms. At the Fermi level it is so large that the named shells are a poor description. Most metals' empty p shells aren't projected on, so their neighbours' counts and shares take in part of that weight."]}, "run_times": {"this_property": ["Our DFT code, r²SCAN single point with density of states (9 atoms, 486 k-points, 2,720-point k-mesh for the density of states): 86 s on 16 vCPUs (AMD EPYC)."]}}